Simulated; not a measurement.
{"formula": "Cs2AgGaCl6", "space_group": "Fm-3m", "property": "Bader charges", "method": {"name": "r²SCAN+rVV10, with Bader's analysis of the density", "program": "our DFT code", "known_error": "In our tests on over 100 crystals, our DFT code's and VASP's mean charges of an element differed by 0.01 e in the median, and by about 0.3 e at most, in perchlorates, where our DFT code's match a calculation with all the electrons."}, "notes": ["A Bader charge is not an oxidation state: in a salt it's usually smaller, and in an alloy it also counts how the atoms share the space.", "Our own script averages the atoms' charges, and gives any maximum of the density on a bond between two like atoms of a non-metal or metalloid to those atoms.", "The remaining notes are on the crystal's structure and ground state.", "r²SCAN+rVV10 puts Cu's and Ag's filled d levels too high, so such a compound's gap is typically 1 to 2 eV too narrow, and can close."], "values": {"mean_charges_e": {"Cs": 0.87, "Ag": 0.67, "Ga": 1.67, "Cl": -0.68}, "mean_basin_volumes_Å3": {"Cs": 34.7, "Ag": 18.5, "Ga": 9.3, "Cl": 27.8}}, "structure": {"cell": {"a": 10.184}, "sites": [["Cs", "8c", 0.25, 0.25, 0.25], ["Ag", "4a", 0, 0, 0], ["Ga", "4b", 0.5, 0.5, 0.5], ["Cl", "24e", 0.2656, 0, 0]], "relaxed_in": "r²SCAN+rVV10", "starting_structure": "a calculated one from the Open Quantum Materials Database"}, "ground_state": {"method": "r²SCAN+rVV10", "program": "our DFT code", "energy_above_hull_meV_per_atom": 11, "magnetic_order": "none"}, "run_times": {"this_property": ["Our DFT code, r²SCAN+rVV10 single point with Bader charges (10 atoms, 5×5×5 k-mesh): 11 s on 4 vCPUs (AMD EPYC)."]}}